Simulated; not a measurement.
{"formula": "Cu6Zn3As4S12", "space_group": "R3", "property": "point defect", "of": {"defect": "F on S's site", "site": ["S", "9b", 0.1052, 0.3551, 0.7393]}, "method": {"name": "r²SCAN supercell at one k-point, searched from several starting structures in PBEsol, corrected for its size, and set against HSE06's band edges", "program": "VASP 6.6.1, with our DFT code for the band edges and the permittivity, and pydefect 0.10.1 for the correction", "known_error": "Twenty donors' levels were 0.15 eV from measured ones on average, but the seven deeper than 0.1 eV were 0.4 off and the worst 1.4; formation energies were 0.5 eV off for Schottky and Frenkel pairs, nearly all in halides, and a like calculation of neutral oxygen vacancies was 0.8 eV off."}, "notes": ["The remaining notes are on the crystal's structure and ground state.", "r²SCAN puts Cu's and Ag's filled d levels too high, so such a compound's gap is typically 0.6 to 1.1 eV too narrow, and can close."], "caution": "Some of these results are doubtful; see the notes after them.", "values": {"host_band_gap_eV": 1.64, "stable_charges": [0, -1, -3], "further_charges_may_be_stable": true, "transition_levels": [{"charges": "0/-1", "above_valence_band_eV": 0.84, "below_conduction_band_eV": 0.79}, {"charges": "-1/-3", "above_valence_band_eV": 1.35, "below_conduction_band_eV": 0.29}], "formation_energy_with_fermi_level_at_valence_band_top_eV": {"+1": 1.63, "0": 1.07, "-1": 1.91, "-2": 3.37, "-3": 4.62}, "formation_energy_with_fermi_level_in_mid_gap_eV": 1.07, "growth_for_these_energies": {"favours_the_defect": "most", "chemical_potentials_from_elements_at_0_K_eV": {"F": -3.07, "S": -0.34}, "in_equilibrium_with": ["the phases into which the crystal would decompose, in its place", "elemental As", "solid As₄S₄ from the Materials Project", "solid ZnS from the Materials Project", "solid ZnF₂ from the Materials Project"]}, "unpaired_electrons": {"0": 1, "-1": 0, "-3": 0}}, "structure": {"cell": {"a": 13.43, "c": 9.141}, "sites": [["Cu", "9b", 0.037, 0.592, 0], ["Cu", "9b", 0.0526, 0.1674, 0.6776], ["Zn", "9b", 0.1067, 0.3584, 0.9963], ["As", "3a", 0, 0, 0.3121], ["As", "9b", 0.1629, 0.1168, 0.9969], ["S", "9b", 0.0311, 0.5977, 0.7501], ["S", "9b", 0.0453, 0.1694, 0.4274], ["S", "9b", 0.1052, 0.3551, 0.7393], ["S", "9b", 0.1921, 0.1317, 0.7541]], "relaxed_in": "r²SCAN", "starting_structure": "a calculated one from the Materials Cloud three-dimensional crystals database, as copied in the data set Massive Atomic Diversity"}, "ground_state": {"method": "r²SCAN", "program": "our DFT code", "energy_above_hull_meV_per_atom": 32, "magnetic_order": "none"}, "notes_on_the_results": {"notes": ["Charges from +1 to −3 were calculated, in a supercell of 50 atoms whose images lie 9.9 Å apart. There, at one mean-value k-point, away from Γ, VASP relaxed 21 defect structures with PBEsol, and then, with r²SCAN, the best at each charge that the defect held. A relaxation stops, often at its first step in the second functional, once it is predicted to gain under 4 meV more in the first or 8 meV in the second, and that gain is counted. One that runs out of steps may have up to 50 meV left. The size correction (after Kumagai and Oba) uses a static permittivity of 12.1 to 12.3 by axis. Of three sites it is on the one that is lowest at a charge of +1, by 0.45 and 0.68 eV in PBEsol. Its other charges were started only there, and on another site its levels may differ. Of the four sites that S has, only three were calculated.", "Aligned by the mean electrostatic potential, HSE06's valence-band top lies 0.55 eV below r²SCAN's, and its conduction-band bottom 0.16 eV above r²SCAN's, whose gap is 0.93 eV with the supercell's settings. Unless it is said below, a deep level stays put while those edges move, so its depth changes by that edge's shift.", "The level (−1/−3) takes more than one electron at once, but there the charge −2 lies 0.10 eV higher, so near that a negative U isn't shown.", "At a charge of 0, with one unpaired electron and 32% of the atoms' spin on one As, it has 2 Zn at 1.98 Å, where S had 1 Cu at 2.32 Å, 2 Zn at 2.36 Å and 1 As at 2.36 Å (of which 1 Cu is now 3.19 Å away and 1 As is now 3.15 Å away), and lies 0.8 Å off the site. At a charge of −1, it has 2 Zn at 1.98 Å, where S had 1 Cu at 2.32 Å, 2 Zn at 2.36 Å and 1 As at 2.36 Å (of which 1 Cu is now 3.16 Å away and 1 As is now 3.20 Å away), and lies 0.8 Å off the site. At a charge of −3, it has 2 Zn at 1.98 to 2.01 Å, where S had 1 Cu at 2.32 Å, 2 Zn at 2.36 Å and 1 As at 2.36 Å (of which 1 Cu is now 3.18 Å away and 1 As is now 3.12 Å away), and lies 0.9 Å off the site.", "These energies put the crystal 32 meV per atom above its competing phases of other formulas, so it is taken as level with them, which narrows the chemical potentials' range or fixes them.", "At a charge of −1 the defect can capture a hole from the valence-band top, which frees 0.84 eV. Its luminescence isn't settled, since with the atoms held the charge of 0 didn't stay on the defect, so these numbers are only for information. The atoms then move, by 3.8 amu^½ Å in mass-weighted distance, and give 0.19 eV to phonons, so the emission peaks at 0.65 eV. Of that relaxation, 0.02 eV is the correction for the cell's size, mostly for the ions' polarisation beyond it. The motion and its forces are only those within the cell. By the forces that set off that motion, the phonons' mean energy is 19 meV, and so the Huang–Rhys factor is 10. That makes the band 0.14 eV wide at half its height in the cold, and 0.24 eV at 300 K. The two states' parabolas cross 0.56 eV up, which is the classical barrier to capture without light. Any error in HSE06's gap passes into these energies.", "That near the conduction-band bottom, and at so high a charge, (−1/−3) may not lie in the gap at all, given the error of the correction for the cell's size.", "The charge +1 would be stable if its energy weren't taken to move with the valence-band top from r²SCAN to HSE06. In our runs HSE06 gave about two thirds of such defects a positive charge, so any level near that band may be wrong, and +1 may be stable.", "F₂ is taken as no richer than at 1000 K and 1 bar, and all else is at 0 K. With the Fermi level less than 0.10 eV below the conduction-band bottom its energy is below zero, so it would form until it had pushed the Fermi level back.", "At a charge of +1, where it isn't stable, the last carriers may be the band's own, which only so small a cell holds near the defect. Only the nearest neighbours are listed, so longer bonds may be left out."]}, "run_times": {"this_property": ["Our DFT code, r²SCAN single point (25 atoms, 3×3×3 k-mesh): 21 s on 4 vCPUs (AMD EPYC).", "Our DFT code, HSE06 single point with band energies (25 atoms, 28 k-points, bands at 2 k-points): 4.5 min on 16 vCPUs (AMD EPYC).", "Our DFT code, r²SCAN single point with band energies (25 atoms, 54 k-points, bands at 4 k-points): 17 s on 16 vCPUs (AMD EPYC).", "Our DFT code, r²SCAN DFPT Γ-point phonons, permittivity and Born charges with their ground state (25 atoms, 4×4×4 k-mesh, further k-points of its own for the field's response): 6.5 min on 16 vCPUs (AMD EPYC).", "pydefect, finite-size charge corrections, 23 runs: 2 to 3 s each on 4 vCPUs, summing to 54 s.", "Its runs, timed or not, include those on the perfect crystal, and any on an element, but not those behind its hull of competing phases."]}}